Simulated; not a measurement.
{"formula": "Hf3Ni2Pt2As4", "space_group": "Pm", "property": "relaxed structure and formation energy", "method": {"name": "r²SCAN", "program": "our DFT code", "known_error": "On compounds other than oxides and halides in our tests, it missed measured formation enthalpies by 0.06 eV per atom and volumes by 1.6% on average. Its competing phases and elements may have used any of our builds. Put on one zero, their energies agreed within 0.13 meV per atom in nine of ten, but about one magnetic run in fifty ended in another state."}, "notes": ["A learned potential took the relaxation's first steps, and DFT finished it. No distortion of lower symmetry was looked for, except any that an order of spins or orbitals brings, so the crystal may be unstable against one.", "The values with spin–orbit coupling rest on a further run, with no atom moved. All the others leave it out. In our tests on six compounds, our DFT code and VASP differed by 0.01 eV per atom on average in the coupling's effect on the formation energy.", "The hull is built from a list of measured and predicted phases of these elements, in the same method. Most of those were relaxed by a learned potential and then loosely by DFT, which in a few left the potential's cell as it was.", "In our tests the cohesive energies of 22 transition metals missed by 0.4 eV per atom on average, and a compound carries its elements' errors in proportion.", "The states at the Fermi level are averaged over about 0.1 eV.", "A label such as Hf1 counts that element's sites, in the structure's order.", "Our list of phases has no other structure of this formula, so none was compared."], "structure": {"cell": {"a": 6.517, "b": 3.866, "c": 7.412, "beta": 89.81}, "sites": [["Hf", "1a", 0, 0, 0], ["Hf", "1a", 0.4828, 0, 0.8758], ["Hf", "1b", 0.5551, 0.5, 0.5003], ["Ni", "1a", 0.3953, 0, 0.2411], ["Ni", "1b", 0.6317, 0.5, 0.1371], ["Pt", "1a", 0.8537, 0, 0.6119], ["Pt", "1b", 0.2037, 0.5, 0.7525], ["As", "1a", 0.2476, 0, 0.5334], ["As", "1a", 0.7689, 0, 0.288], ["As", "1b", 0.2656, 0.5, 0.1042], ["As", "1b", 0.7721, 0.5, 0.8384]], "relaxed_in": "r²SCAN", "before_relaxation": {"source": "a calculated one from the Open Quantum Materials Database", "space_group": "Pm", "cell": {"a": 6.519, "b": 3.885, "c": 7.476, "beta": 90.13}, "sites": [["Hf", "1a", 0, 0, 0], ["Hf", "1a", 0.4833, 0, 0.8722], ["Hf", "1b", 0.5584, 0.5, 0.4995], ["Ni", "1a", 0.4007, 0, 0.2399], ["Ni", "1b", 0.6394, 0.5, 0.1342], ["Pt", "1a", 0.8616, 0, 0.614], ["Pt", "1b", 0.198, 0.5, 0.7501], ["As", "1a", 0.2546, 0, 0.5314], ["As", "1a", 0.7764, 0, 0.2892], ["As", "1b", 0.2689, 0.5, 0.1011], ["As", "1b", 0.7713, 0.5, 0.8344]]}}, "values": {"formation_energy_eV_per_atom": -0.825, "energy_above_hull_meV_per_atom": 79, "cohesive_energy_eV_per_atom": 5.48, "band_gap_eV": 0.0, "states_at_fermi_level_per_eV_per_atom": 0.23, "unenhanced_sommerfeld_coefficient_mJ_per_K2_per_mol_of_atoms": 0.55, "density_g_per_cm3": 11.94, "volume_Å3_per_atom": 16.98, "magnetic_order": "none", "formation_energy_with_spin_orbit_eV_per_atom": -0.812, "band_gap_with_spin_orbit_eV": 0.0, "states_at_fermi_level_with_spin_orbit_per_eV_per_atom": 0.24, "dimensions_of_bonding": 3, "is_polar": true, "nearest_neighbours_Å": {"Ni–As": 2.34, "Pt–As": 2.47, "Hf–As": 2.61, "Hf–Ni": 2.74}, "neighbours": {"Hf1": "5 As (1 at 2.61, 2 at 2.71 and 2 at 2.72 Å), 3 Pt (2 at 2.97 and 1 at 3.03 Å), 3 Ni (1 at 3.14 and 2 at 3.24 Å) and 2 Hf at 3.28 and 3.50 Å", "Hf2": "5 As (2 at 2.71, 2 at 2.93 and 1 at 2.97 Å), 3 Ni (1 at 2.77 and 2 at 2.91 Å), 3 Pt (2 at 2.81 and 1 at 3.10 Å) and 4 Hf (1 at 3.28, 2 at 3.42 and 1 at 3.50 Å) [1 more As at 3.58 Å]", "Hf3": "3 Ni (1 at 2.74 and 2 at 2.92 Å), 5 As (2 at 2.79, 2 at 2.85 and 1 at 2.88 Å), 3 Pt (2 at 2.87 and 1 at 2.95 Å) and 2 Hf at 3.42 Å [1 more As at 3.50 Å]", "Ni1": "4 As (2 at 2.34, 1 at 2.37 and 1 at 2.46 Å), 2 Ni at 2.59 Å and 4 Hf (1 at 2.77, 2 at 2.92 and 1 at 3.14 Å) [NiAs₄ tetrahedron, angles 104 to 115°]", "Ni2": "4 As (1 at 2.39, 1 at 2.40 and 2 at 2.41 Å), 2 Ni at 2.59 Å and 5 Hf (1 at 2.74, 2 at 2.91 and 2 at 3.24 Å) [NiAs₄ tetrahedron, angles 106 to 115°]", "Pt1": "4 As (1 at 2.47, 2 at 2.61 and 1 at 2.63 Å), 4 Hf (2 at 2.87, 1 at 3.03 and 1 at 3.10 Å) and 2 Pt at 3.17 Å", "Pt2": "4 As (2 at 2.54, 1 at 2.64 and 1 at 2.88 Å), 5 Hf (2 at 2.81, 1 at 2.95 and 2 at 2.97 Å) and 2 Pt at 3.17 Å", "As1": "1 Ni at 2.37 Å, 3 Pt (2 at 2.54 and 1 at 2.63 Å) and 3 Hf (2 at 2.79 and 1 at 2.97 Å)", "As2": "3 Ni (2 at 2.41 and 1 at 2.46 Å), 1 Pt at 2.47 Å and 3 Hf (1 at 2.61 and 2 at 2.85 Å)", "As3": "3 Ni (2 at 2.34 and 1 at 2.40 Å), 1 Pt at 2.64 Å and 4 Hf (2 at 2.71 and 2 at 2.93 Å)", "As4": "1 Ni at 2.39 Å, 3 Pt (2 at 2.61 and 1 at 2.88 Å) and 5 Hf (2 at 2.71, 2 at 2.72 and 1 at 2.88 Å)"}, "shortest_distances_of_other_pairs_Å": {"Ni–Pt": 4.0}, "lowest_mixture_of_other_formulas": [{"formula": "Hf3Ni3As4", "space_group": "I-43d", "share_of_atoms": 0.606, "formation_energy_eV_per_atom": -0.851, "structure_is_from": "Alexandria"}, {"formula": "HfPt3", "space_group": "P6_3/mmc", "share_of_atoms": 0.191, "formation_energy_eV_per_atom": -1.15, "structure_is_from": "the Materials Project"}, {"formula": "PtAs2", "space_group": "Pa-3", "share_of_atoms": 0.117, "formation_energy_eV_per_atom": -0.592, "structure_is_from": "the Materials Project"}, {"formula": "HfAs", "space_group": "P6_3/mmc", "share_of_atoms": 0.087, "formation_energy_eV_per_atom": -1.151, "structure_is_from": "the Materials Project"}], "energy_above_that_mixture_meV_per_atom": 79}, "notes_on_the_results": {"notes": ["Through its 5 As, Hf1 shares edges with 4 Hf, 3 Ni and 3 Pt, and corners with 8 Hf (Hf–As–Hf 128 to 147°), 5 Ni and 3 Pt. Through its 5 As, Hf2 shares edges with 6 Hf, 3 Ni and 3 Pt, and corners with 4 Hf (Hf–As–Hf 128 to 147°), 3 Ni and 5 Pt. Through its 5 As, Hf3 shares edges with 4 Hf, 3 Ni and 3 Pt, and corners with 4 Hf (Hf–As–Hf 131 to 137°), 3 Ni and 5 Pt. Through its 4 As, Ni1 shares edges with 4 Hf and 2 Ni, and corners with 6 Hf, 2 Ni (Ni–As–Ni 111°) and 6 Pt. Through its 4 As, Ni2 shares edges with 5 Hf and 2 Ni, and corners with 5 Hf, 2 Ni (Ni–As–Ni 107°) and 6 Pt. Through its 4 As, Pt1 shares edges with 4 Hf and 2 Pt, and corners with 8 Hf, 6 Ni and 2 Pt (Pt–As–Pt 95°). Through its 4 As, Pt2 shares edges with 5 Hf and 2 Pt, and corners with 5 Hf, 6 Ni and 2 Pt (Pt–As–Pt 99°).", "The formation energy is relative to hcp Hf, ferromagnetic fcc Ni, fcc Pt and black As (not its usual form).", "No lower state came from starting with parallel or opposed spins.", "It has no gap, as the valence and conduction bands overlap, by at least 0.27 eV.", "With spin–orbit coupling it has no gap, as the valence and conduction bands overlap by at least 0.29 eV. Without it there is none, as they overlap by at least 0.27 eV. The two overlaps come from different k-points, so a change in them needn't all be the coupling's."]}, "run_times": {"relaxation_and_ground_state": ["The learned potential PET-OMat, first guess at the structure, which DFT may not use (11 atoms): 8 s on 4 vCPUs (Intel Xeon).", "Our DFT code, r²SCAN single point, 5 runs (11 atoms): from 30 s (168 k-points, light settings) to 35 s (54 k-points, spin-polarised) on 4 vCPUs (AMD EPYC), summing to 2.6 min.", "Our DFT code, r²SCAN single point, 9 runs: from 14 s (11 atoms, 168 k-points, spin-polarised, light settings) to 70 s (22 atoms, 96 k-points, spin-polarised, light settings) on 16 vCPUs (AMD EPYC), summing to 4.8 min.", "Our DFT code, r²SCAN relaxation (11 atoms, 210 k-points, 6 steps): 20 s on 16 vCPUs (AMD EPYC).", "Our DFT code, r²SCAN single point with band energies, 3 runs (11 atoms, 240 k-points): from 20 s (bands at 50 k-points) to 85 s (bands at 1,110 k-points) on 16 vCPUs (AMD EPYC), summing to 2.4 min.", "Our DFT code, r²SCAN single point with density of states (11 atoms, 96 k-points, 768-point k-mesh for the density of states): 21 s on 16 vCPUs (AMD EPYC).", "Our DFT code, r²SCAN+SOC single point with density of states (11 atoms, 96 k-points, 768-point k-mesh for the density of states): 1.8 min on 16 vCPUs (AMD EPYC).", "Our DFT code, r²SCAN+SOC single point with band energies (11 atoms, 96 k-points, bands at 15 k-points): 41 s on 16 vCPUs (AMD EPYC).", "Together these used 2.9 vCPU-hours."]}}